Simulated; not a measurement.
{"formula": "CsAgCu2I4", "space_group": "I222", "property": "refractive index and optical absorption", "method": {"name": "r²SCAN+rVV10 by independent particles, moved to HSE06's gap, without excitons, local fields, phonons or spin–orbit coupling", "program": "dft", "known_error": "In our tests on 54 crystals with direct gaps over 1.2 eV, it missed the refractive index measured below the gap by 3% on average, while Abbe numbers were about a quarter too high, and absorption near the edge was often only half the measured."}, "notes": ["If p, d or f levels of I form a band edge, spin–orbit coupling mixes them, which can brighten a weak or forbidden transition, though not one that parity forbids, and can shrink the spread between polarisations.", "The onsets share the error of HSE06's gap. In our tests on 80 compounds of Cu or Ag, HSE06 missed the measured gap by 0.35 eV on average, and was usually too narrow.", "The remaining notes are on the crystal's structure and ground state.", "r²SCAN binds monovalent Cu in halides too weakly against divalent Cu and the metal, by 0.3 to 0.5 eV for each Cu atom in our tests against measurement. So it makes the real CuCl, CuBr and CuI unstable, and halides with less Cu too stable.", "r²SCAN+rVV10 puts Cu's and Ag's filled d levels too high, so such a compound's gap is typically 1 to 2 eV too narrow, and can close."], "caution": "Some of these results are doubtful; see the notes after them.", "structure": {"cell": {"a": 7.305, "b": 8.994, "c": 9.102}, "sites": [["Cs", "2a", 0, 0, 0], ["Ag", "2c", 0, 0, 0.5], ["Cu", "4j", 0, 0.5, 0.1379], ["I", "8k", 0.2469, 0.1736, 0.3281]], "relaxed_in": "r²SCAN+rVV10", "starting_structure": "a calculated one from the Alexandria database"}, "values": {"refractive_index_at_long_wavelengths": 2.0, "electronic_permittivity": 4.01, "refractive_index_at_589_nm": 2.08, "refractive_index_at_589_nm_by_polarisation": {"along a": 2.14, "along b": 2.05, "along c": 2.05}, "birefringence_at_long_wavelengths": 0.093, "birefringence_at_589_nm": 0.093, "abbe_number": 18, "onset_of_direct_absorption_at_1_per_μm_eV": 3.93, "onset_above_band_gap_eV": 0.33, "onset_of_direct_absorption_at_10_per_μm_eV": 4.05, "direct_absorption_at_589_nm_per_μm": 0, "efficiency_of_an_ideal_solar_cell_0.5_μm_thick_by_direct_absorption_percent": 0.1}, "ground_state": {"method": "r²SCAN+rVV10", "program": "dft", "energy_above_hull_meV_per_atom": 75, "magnetic_order": "none"}, "notes_on_the_results": {"notes": ["Every transition is moved up by 0.98 eV, which makes the least direct gap 3.90 eV, as in HSE06. The band gap in HSE06 is 3.60 eV, and without phonons nothing is absorbed between the two.", "The transition across r²SCAN+rVV10's least direct gap, at Γ, is weak: its Kane energy 2|p|²/m is 0.40 eV, as a mean over polarisations (0.00 along a, 0.00 along b and 1.2 along c). The first transition at that point whose mean Kane energy is 1 eV or more lies 0.85 eV higher.", "Some polarisation reaches 1 per μm at 3.91 eV, and at 4.05 eV all of them do, a spread of 0.15 eV. By axis, it is first reached at 4.05 eV along a, 4.03 eV along b and 3.91 eV along c.", "Up to 11 eV, the mean ε₂, smoothed by 0.1 eV, has 5 peaks, of which the lowest in energy and the most prominent are 3.0 at 4.2 eV, 4.6 at 5.6 eV, 5.5 at 6.5 eV and 5.4 at 8.6 eV.", "Spin–orbit coupling, which is left out, narrows the least direct gap by 0.16 eV, and may move the onsets by as much."]}, "run_times": {"this_property": ["HSE06 single point with band energies (8 atoms, 45 k-points, bands at 7 k-points): 61 s on 16 vCPUs (Intel Xeon).", "r²SCAN+rVV10 single point with independent-particle optics (8 atoms, 72 k-points, 36-point k-mesh for the optics, 118 bands, k·p interpolation between the k-points): 80 s on 4 vCPUs (Intel Xeon).", "r²SCAN+rVV10 single point with independent-particle optics (8 atoms, 72 k-points, 1 k-point for the optics, 21 empty bands): 67 s on 4 vCPUs (Intel Xeon).", "Together these used 26 vCPU-minutes."]}}